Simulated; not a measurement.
{"formula": "Ca5TaN4F2", "space_group": "Amm2", "property": "magnetic ground state among collinear orders", "method": {"name": "r²SCAN", "program": "dft", "known_error": "On insulators without a U in our tests, it told rightly whether a magnet has a net moment or is an antiferromagnet in 124 of 135, missed measured ordered moments by 0.4 μB on average, and gave an order to 9 of 22 that really have none. Its competing phases and elements may have used any of our builds. Put on one zero, their energies agreed within 0.13 meV per atom in nine of ten, but about one magnetic run in fifty ended in another state."}, "notes": ["The moments are spins alone, and a site's is that within a sphere whose radius is about 0.4 of its atom's shortest bond.", "A label such as Ca1 counts that element's sites, in the structure's order.", "The values leave out spin–orbit coupling."], "caution": "Some of these results are doubtful; see the notes after them.", "values": {"magnetic_order": "antiferromagnetic", "kind_of_order_is_decided_in_this_method": true, "net_moment_μB_per_formula_unit": 0.0, "site_moments_μB": {"Ca1": [0.03, -0.03], "Ca2": [0.02, -0.02], "N1": [0.02, -0.02], "N2": [0.01, -0.01], "F": [0.01, -0.01]}, "list_of_orders": [{"order": "spins opposed in all of the Ca2–F pairs at 2.36 Å, all of the N1–N1 pairs at 3.11 Å, none of the Ca2–Ca2 pairs at 4.53 Å and all at 4.95 Å", "energy_meV_per_magnetic_atom": -2.2}, {"order": "the ground state's order (spins opposed in all of the Ca2–F pairs at 2.36 Å, none of the N1–N1 pairs at 3.11 Å, all of the Ca2–Ca2 pairs at 4.53 Å and all at 4.95 Å)", "energy_meV_per_magnetic_atom": -2.0}, {"order": "spins opposed in half of the Ca2–F pairs at 2.36 Å, half of the Ca2–Ca2 pairs at 4.53 Å and half at 4.95 Å", "energy_meV_per_magnetic_atom": -1.7}, {"order": "parallel spins", "energy_meV_per_magnetic_atom": 0}]}, "structure": {"cell": {"a": 6.943, "b": 9.636, "c": 5.789}, "sites": [["Ca", "2a", 0, 0, 0], ["Ca", "8f", 0.2705, 0.1762, 0.4983], ["Ta", "2b", 0.5, 0, 0.0085], ["N", "4c", 0.2759, 0, 0.2105], ["N", "4e", 0.5, 0.1669, 0.8122], ["F", "4d", 0, 0.2226, 0.8186]], "relaxed_in": "r²SCAN", "starting_structure": "a calculated one from the Alexandria database"}, "ground_state": {"method": "r²SCAN", "program": "dft", "energy_above_hull_meV_per_atom": 81}, "notes_on_the_results": {"notes": ["By their coarse meshes of k-points, the list's energies can be several meV off.", "Spins are parallel out to 2.27 Å, and opposed in all of the Ca2–F pairs at 2.36 Å and in none of the Ca2–N1 pairs at 2.38 Å. Each spin is spread over several atoms or lies between them. The spin density's absolute value adds up to 0.94 μB per formula unit, and the moments within atomic spheres, without their signs, to 0.19. The state that counts as parallel spins has a net moment of 1.00 μB per formula unit.", "This is the lowest state found from 20 collinear starts. The list's distances and energies, per magnetic atom, are from rougher runs with fewer k-points, on the structure relaxed from parallel spins. With the full k-points, and relaxed only where that promised a gain, this state lies 2.1 meV per magnetic atom below parallel spins. Relaxing this order promised next to no gain, so its structure is the one to which the parallel start relaxed. Most of the moment lies outside the spheres of the atoms that count as magnetic, so these energies aren't couplings between those atoms' spins. The list leaves out the starts that lost their opposed spins, or that were compared only on other k-points, and some higher states. With the full k-points, the start that is lowest in the list ends 0.1 meV per magnetic atom above this order, before either is relaxed. The atoms that count as magnetic here are all of the Ca, half of the N and all of the F."]}}